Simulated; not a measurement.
{"formula": "Li4GaSbO6", "space_group": "C2", "property": "relaxed structure and formation energy", "method": {"name": "r²SCAN", "program": "dft", "known_error": "On oxides and halides in our tests, it missed measured formation enthalpies by 0.07 eV per atom and volumes by 1% on average. Its competing phases and elements may have used any of our builds. Put on one zero, their energies agreed within 0.13 meV per atom in nine of ten, but about one magnetic run in fifty ended in another state."}, "notes": ["A learned potential took the relaxation's first steps, and DFT finished it. No distortion of lower symmetry was looked for, except any that an order of spins or orbitals brings, so the crystal may be unstable against one.", "The values with spin–orbit coupling rest on a further run, with no atom moved. All the others leave it out.", "The hull is built from a list of measured and predicted phases of these elements, in the same method. Most of those were relaxed by a learned potential and then loosely by DFT, which in a few left the potential's cell as it was.", "A label such as Li1 counts that element's sites, in the structure's order.", "The formation energy is relative to bcc Li, α-Ga, rhombohedral Sb and O₂ molecules.", "Our list of phases has no other structure of this formula, so none was compared.", "The gap in r²SCAN is typically 20 to 30% too narrow, by our tests."], "structure": {"cell": {"a": 5.128, "b": 8.858, "c": 5.135, "beta": 109.62}, "sites": [["Li", "2a", 0, 0, 0], ["Li", "2a", 0, 0.3191, 0], ["Li", "2a", 0, 0.6714, 0], ["Li", "2b", 0, 0.1612, 0.5], ["Ga", "2b", 0, 0.8294, 0.5], ["Sb", "2b", 0, 0.4948, 0.5], ["O", "4c", 0.222, 0.6611, 0.7324], ["O", "4c", 0.2447, 0.4848, 0.2722], ["O", "4c", 0.2466, 0.8392, 0.2697]], "relaxed_in": "r²SCAN", "before_relaxation": {"source": "a calculated one from the Open Quantum Materials Database", "space_group": "C2", "cell": {"a": 5.144, "b": 8.886, "c": 5.137, "beta": 109.73}, "sites": [["Li", "2a", 0, 0, 0], ["Li", "2a", 0, 0.3191, 0], ["Li", "2a", 0, 0.6664, 0], ["Li", "2b", 0, 0.1612, 0.5], ["Ga", "2b", 0, 0.829, 0.5], ["Sb", "2b", 0, 0.4943, 0.5], ["O", "4c", 0.2257, 0.6606, 0.7352], ["O", "4c", 0.2442, 0.4858, 0.2685], ["O", "4c", 0.2465, 0.8377, 0.2672]]}}, "values": {"formation_energy_eV_per_atom": -2.093, "energy_above_hull_meV_per_atom": 0, "cohesive_energy_eV_per_atom": 4.49, "band_gap_eV": 4.54, "gap_is_direct": false, "least_direct_gap_eV": 4.69, "density_g_per_cm3": 4.77, "volume_Å3_per_atom": 9.15, "magnetic_order": "none", "formation_energy_with_spin_orbit_eV_per_atom": -2.09, "band_gap_with_spin_orbit_eV": 4.54, "least_direct_gap_with_spin_orbit_eV": 4.7, "dimensions_of_bonding": 3, "is_polar": true, "nearest_neighbours_Å": {"Sb–O": 1.98, "Ga–O": 1.99, "Li–O": 2.06}, "neighbours": {"Li1, Li2, Li3 and Li4": "6 O at 2.06 to 2.25 Å [LiO₆ octahedron, angles 83 to 98°]", "Ga": "6 O (2 at 1.99, 2 at 2.00 and 2 at 2.01 Å) [GaO₆ octahedron, angles 84 to 93°]", "Sb": "6 O (2 at 1.98 and 4 at 1.99 Å) [SbO₆ octahedron, angles 84 to 92°]", "O1, O2 and O3": "1 Sb at 1.98 to 1.99 Å, 1 Ga at 1.99 to 2.01 Å and 4 Li at 2.06 to 2.25 Å"}, "shortest_distances_of_other_pairs_Å": {"Li–Li": 2.83, "Li–Ga": 2.92, "Ga–Sb": 2.95, "Li–Sb": 2.96}, "lowest_mixture_of_other_formulas": [{"formula": "Li3SbO4", "space_group": "P2/c", "share_of_atoms": 0.667, "formation_energy_eV_per_atom": -2.022, "structure_is_from": "the Materials Project"}, {"formula": "LiGaO2", "space_group": "Pna2_1", "share_of_atoms": 0.333, "formation_energy_eV_per_atom": -2.217, "structure_is_from": "the Materials Project"}], "energy_above_that_mixture_meV_per_atom": -6}, "notes_on_the_results": {"notes": ["Through their 6 O, Li1 to Li3 each share edges with 8 Li, 2 Ga and 2 Sb, and corners with 2 Li (Li–O–Li 172 to 173°), 2 Ga and 2 Sb. Through its 6 O, Li4 shares edges with 6 Li, 3 Ga and 3 Sb, and corners with 6 Li (Li–O–Li 172 to 173°). Through its 6 O, Ga shares edges with 9 Li and 3 Sb, and corners with 6 Li. Through its 6 O, Sb shares edges with 9 Li and 3 Ga, and corners with 6 Li.", "The relaxed crystal is itself among the listed phases, one from OQMD.", "No moments survive from a start with parallel spins.", "The band gap is indirect, from the zone-boundary point k = (0, 1, 0) to Γ. The least direct gap lies at Γ. Here k is in the reciprocal axes of the conventional cell."]}, "run_times": {"relaxation_and_ground_state": ["The learned potential PET-MAD, first guess at the structure, which DFT may not use (12 atoms): 14 s on 4 vCPUs (AMD EPYC).", "r²SCAN single point, 3 runs (12 atoms): from 8 s (63 k-points) to 20 s (360 k-points) on 4 vCPUs (AMD EPYC), summing to 41 s.", "r²SCAN relaxation (12 atoms, 84 k-points, 5 steps): 15 s on 4 vCPUs (Intel Xeon).", "r²SCAN single point with band energies, 2 runs (12 atoms, 84 k-points): 11 s (bands at 20 k-points) and 15 s (bands at 150 k-points) on 4 vCPUs (AMD EPYC).", "r²SCAN+SOC single point with band energies (12 atoms, 63 k-points, bands at 12 k-points): 7 s on 16 vCPUs (AMD EPYC).", "Together these used 8.3 vCPU-minutes."]}}